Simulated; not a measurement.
{"formula": "La5Bi4As", "space_group": "I4/mmm", "property": "band gap", "method": {"name": "HSE06, without phonons or spin–orbit coupling, but for the values that name the coupling", "program": "dft", "known_error": "In our tests HSE06 closed several narrow gaps, of up to 0.3 eV, and an optical one of 0.75 eV. A zero can also be false where the real crystal has a lower symmetry."}, "values": {"band_gap_eV": 0.0, "band_gap_with_spin_orbit_eV": 0.0}, "structure": {"cell": {"a": 4.63, "c": 32.652}, "sites": [["La", "2a", 0, 0, 0], ["La", "4e", 0, 0, 0.1999], ["La", "4e", 0, 0, 0.4053], ["Bi", "4e", 0, 0, 0.0992], ["Bi", "4e", 0, 0, 0.3018], ["As", "2b", 0, 0, 0.5]], "relaxed_in": "r²SCAN+rVV10", "starting_structure": "a calculated one from the Alexandria database"}, "ground_state": {"method": "r²SCAN+rVV10", "program": "dft", "energy_above_hull_meV_per_atom": 31, "band_gap_eV": 0.0, "band_gap_with_spin_orbit_eV": 0.0, "magnetic_order": "none"}, "notes_on_the_results": {"notes": ["The valence and conduction bands overlap, by at least 0.34 eV.", "When HSE06 is made self-consistent with spin–orbit coupling, any gap is still under 0.05 eV.", "The remaining notes are on the crystal's structure and ground state.", "Spin–orbit coupling takes the ground state's density of states at the Fermi level from 0.08 to 0.14 per eV per atom."]}, "run_times": {"this_property": ["HSE06 single point with band energies (10 atoms, 49 k-points, bands at 5 k-points): 31 s on 16 vCPUs (AMD EPYC).", "HSE06+SOC single point with band energies (10 atoms, 49 k-points, bands at 3 k-points): 2.6 min on 32 vCPUs (AMD EPYC).", "Together these used 93 vCPU-minutes."]}}